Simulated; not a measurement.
{"formula": "Li3Ni2PdO6", "space_group": "C2/m", "property": "relaxed structure and formation energy", "method": {"name": "r²SCAN+U (U = 2.4 eV on Ni)", "program": "dft", "known_error": "On oxides and halides with a U in our tests, it missed measured formation enthalpies by 0.03 eV per atom and volumes by 1% on average. Its competing phases and elements may have used any of our builds. Put on one zero, their energies agreed within 0.13 meV per atom in nine of ten, but about one magnetic run in fifty ended in another state."}, "notes": ["A learned potential took the relaxation's first steps, and DFT finished it. No distortion of lower symmetry was looked for, except any that an order of spins or orbitals brings, so the crystal may be unstable against one.", "The hull is built from a list of measured and predicted phases of these elements, in the same method. Most of those were relaxed by a learned potential and then loosely by DFT, which in a few left the potential's cell as it was.", "The energies of the metals with a U, and of O₂, F₂ and Cl₂, each have a shift that is fitted to measured formation enthalpies.", "The states at the Fermi level are averaged over about 0.1 eV.", "A label such as Li1 counts that element's sites, in the structure's order.", "The formation energy is relative to bcc Li, Ni's fitted energy, fcc Pd (ferromagnetic in r²SCAN, unlike the real metal; the moments lower that metal by about 10 meV per Pd atom) and O₂'s fitted energy.", "Our list of phases has no other structure of this formula, so none was compared.", "r²SCAN+U can choose the wrong magnetic order, or give one to a crystal that really has none."], "caution": "Some of these results are doubtful; see the notes after them.", "values": {"formation_energy_eV_per_atom": -1.453, "energy_above_hull_meV_per_atom": 14, "band_gap_eV": 0.0, "states_at_fermi_level_per_eV_per_atom": 0.29, "unenhanced_sommerfeld_coefficient_mJ_per_K2_per_mol_of_atoms": 0.68, "density_g_per_cm3": 5.29, "volume_Å3_per_atom": 8.9, "magnetic_order": "antiferromagnetic", "kind_of_order_is_decided_in_this_method": false, "net_moment_μB_per_formula_unit": 0.0, "dimensions_of_bonding": 3, "is_polar": false, "nearest_neighbours_Å": {"Ni–O": 1.99, "Pd–O": 2.0, "Li–O": 2.1}, "neighbours": {"Li1": "6 O (4 at 2.12 and 2 at 2.20 Å) [LiO₆ octahedron, angles 87 to 93°]", "Li2": "6 O (4 at 2.10 and 2 at 2.16 Å) [LiO₆ octahedron, angles 86 to 94°]", "Ni": "6 O (2 at 1.99, 2 at 2.00 and 2 at 2.09 Å) [NiO₆ octahedron, angles 85 to 94°]", "Pd": "6 O at 2.00 Å [PdO₆ octahedron, angles 87 to 93°]", "O1": "1 Pd at 2.00 Å, 2 Ni at 2.00 Å and 3 Li (2 at 2.16 and 1 at 2.20 Å)", "O2": "2 Ni at 1.99 and 2.09 Å, 1 Pd at 2.00 Å and 3 Li (2 at 2.10 and 1 at 2.12 Å)"}, "shortest_distances_of_other_pairs_Å": {"Li–Li": 2.89, "Ni–Pd": 2.9, "Li–Ni": 2.91, "Li–Pd": 2.91, "Ni–Ni": 2.93}, "lowest_mixture_of_other_formulas": [{"formula": "Li2PdO3", "space_group": "C2/m", "share_of_atoms": 0.5, "formation_energy_eV_per_atom": -1.517, "structure_is_from": "the Materials Project"}, {"formula": "NiO", "space_group": "Fm-3m", "share_of_atoms": 0.25, "formation_energy_eV_per_atom": -1.234, "structure_is_from": "the Materials Project"}, {"formula": "Li2NiO3", "space_group": "C2/m", "share_of_atoms": 0.25, "formation_energy_eV_per_atom": -1.604, "structure_is_from": "the Materials Project"}], "energy_above_that_mixture_meV_per_atom": 14}, "structure": {"cell": {"a": 5.133, "b": 8.747, "c": 5.078, "beta": 110.4}, "sites": [["Li", "2a", 0, 0, 0], ["Li", "4g", 0, 0.3303, 0], ["Ni", "4h", 0, 0.1687, 0.5], ["Pd", "2d", 0, 0.5, 0.5], ["O", "4i", 0.2438, 0, 0.7201], ["O", "8j", 0.2371, 0.3337, 0.7355]], "relaxed_in": "r²SCAN+U (U = 2.4 eV on Ni)", "before_relaxation": {"source": "a calculated one from the Alexandria database", "space_group": "C2/m", "cell": {"a": 5.168, "b": 8.948, "c": 5.11, "beta": 109.87}, "sites": [["Li", "2a", 0, 0, 0], ["Li", "4g", 0, 0.3331, 0], ["Ni", "4h", 0, 0.167, 0.5], ["Pd", "2d", 0, 0.5, 0.5], ["O", "4i", 0.2489, 0, 0.7301], ["O", "8j", 0.2412, 0.3359, 0.7332]]}}, "notes_on_the_results": {"notes": ["Through its 6 O, each Li shares edges with 6 Li, 4 Ni and 2 Pd, and corners with 4 Ni and 2 Pd. Through its 6 O, Ni shares edges with 6 Li, 3 Ni and 3 Pd, and corners with 6 Li. Through its 6 O, Pd shares edges with 6 Li and 6 Ni, and corners with 6 Li.", "The relaxed crystal is itself among the listed phases, one from Alexandria.", "The magnetic order is undecided, since the lowest states are too close to rank with confidence.", "Occupations of the d shells' natural orbitals, out of 1 for each spin, with U = 2.4 eV on Ni: Ni, majority 1.00 × 3, 0.99, 0.87 and minority 1.00, 0.99 × 2, 0.21, 0.18.", "The electrons with a U may settle in several states, and this is the lowest that a search found in this cell.", "Its Fermi level lies about 0.4 eV below a gap of about 1.4 eV, with 2 holes between them for every 24 atoms.", "The crystal comes out as a metal with its U, which suits insulators: a U favours moments, and an order of charges or orbitals that would open a gap can be missed."]}, "run_times": {"relaxation_and_ground_state": ["The learned potential PET-OMat, first guess at the structure, which DFT may not use (12 atoms): 10 s on 4 vCPUs (Intel Xeon).", "r²SCAN+U single point, 5 runs: from 14 s (12 atoms, 100 k-points, spin-polarised) to 26 s (12 atoms, 294 k-points, light settings) on 4 vCPUs (Intel Xeon), summing to 1.8 min.", "r²SCAN+U single point, 21 runs (spin-polarised): from 11 s (24 atoms, 147 k-points, light settings) to 79 s (48 atoms, 72 k-points, light settings) on 16 vCPUs (Intel Xeon), summing to 11 min.", "r²SCAN+U search for the lowest filling of the orbitals, 2 runs (spin-polarised, light settings): 13 s (12 atoms, 3×3×3 k-mesh) and 18 s (24 atoms, 12 k-points) on 4 vCPUs (Intel Xeon).", "r²SCAN+U relaxation, 2 runs (spin-polarised): 23 s (12 atoms, 360 k-points, 9 steps) and 1.9 min (24 atoms, 432 k-points, 6 steps) on 16 vCPUs.", "r²SCAN+U single point with band energies (24 atoms, 432 k-points, bands at 341 k-points, spin-polarised): 69 s on 16 vCPUs (Intel Xeon).", "Together these used 4.0 vCPU-hours."]}}